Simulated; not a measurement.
{"formula": "CuMnTiS4", "space_group": "Imma", "property": "Bader charges", "method": {"name": "r²SCAN, with Bader's analysis of the density", "program": "our DFT code", "known_error": "In our tests on over 100 crystals, our DFT code's and VASP's mean charges of an element differed by 0.01 e in the median, and by about 0.3 e at most, in perchlorates, where our DFT code's match a calculation with all the electrons."}, "notes": ["A Bader charge is not an oxidation state: in a salt it's usually smaller, and in an alloy it also counts how the atoms share the space.", "Our own script averages the atoms' charges, and gives any maximum of the density on a bond between two like atoms of a non-metal or metalloid to those atoms.", "Electrons between the atoms, as in an electride, count as an atom's unless the density has a maximum there.", "The remaining notes are on the crystal's structure and ground state.", "Without a U, r²SCAN can turn an insulating sulfide or selenide with moments into a metal, as r²SCAN did GaV₄S₈ in our tests, though most such metals had no gap in HSE06 either.", "r²SCAN can give a metal moments that are too large, or that the real one lacks, and can choose the wrong order."], "structure": {"cell": {"a": 7.018, "b": 7.142, "c": 9.919}, "sites": [["Cu", "4e", 0, 0.25, 0.6255], ["Mn", "4a", 0, 0, 0], ["Ti", "4c", 0.25, 0.25, 0.25], ["S", "8h", 0, 0.0115, 0.245], ["S", "8i", 0.2388, 0.25, 0.0064]], "relaxed_in": "r²SCAN", "starting_structure": "a calculated one, made by putting other elements into a structure from the Materials Project or the Crystallography Open Database and relaxing it with the learned potential PET-OMat"}, "values": {"mean_charges_e": {"Cu": 0.63, "Mn": 1.33, "Ti": 1.84, "S": -0.95}, "mean_basin_volumes_Å3": {"Cu": 13.4, "Mn": 9.9, "Ti": 8.9, "S": 23.0}}, "ground_state": {"method": "r²SCAN", "program": "our DFT code", "energy_above_hull_meV_per_atom": 3, "magnetic_order": "ferromagnetic"}, "run_times": {"this_property": ["Our DFT code, r²SCAN single point with Bader charges (14 atoms, 7×7×7 k-mesh, spin-polarised): 56 s on 16 vCPUs (AMD EPYC)."]}}